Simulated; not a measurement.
{"formula": "Zr3AlC2", "space_group": "P6_3/mmc", "property": "pair of antisites", "of": {"defect": "Al and Zr on each other's sites", "charge": 0}, "method": {"name": "r²SCAN supercell, relaxed in a fixed cell", "program": "dft", "known_error": "It wasn't checked against measurement; in seven tests a larger cell changed it by up to 0.34 eV, and may change it by more where the two atoms aren't neighbours or leave their sites."}, "notes": ["Two nearby atoms of unlike elements, from among Al and Zr, were exchanged in a supercell of 108 atoms that repeats every 10.0 Å, and all atoms were relaxed in the fixed cell.", "An element's sites are numbered in the order in which the structure lists them."], "values": {"energy_to_exchange_two_nearby_atoms_eV": 3.29}, "structure": {"cell": {"a": 3.335, "c": 19.938}, "sites": [["Zr", "2a", 0, 0, 0], ["Zr", "4f", "1/3", "2/3", 0.1304], ["Al", "2b", 0, 0, 0.25], ["C", "4f", "1/3", "2/3", 0.5709]], "relaxed_in": "r²SCAN", "starting_structure": "a calculated one from the Open Quantum Materials Database"}, "ground_state": {"method": "r²SCAN", "program": "dft", "energy_above_hull_meV_per_atom": 18, "magnetic_order": "none"}, "notes_on_the_results": {"notes": ["The cheapest pair is Al–Zr2 (3.07 Å), whose exchange takes 3.29 eV.", "The mean distance to the atoms that were nearest to each site goes from 3.20 to 3.18 Å with Zr on Al's site (5 Zr and 7 Al, which end at 3.04 to 3.35 Å) and from 2.26 to 2.12 Å with Al on Zr2's site (3 C).", "It has a moment of 1.02 μB.", "A learned potential (PET-OMat) gave DFT its first guess, and found no other low minimum by pushing the atoms around this pair, leaving aside any in which it goes back. A further pair was relaxed only with that potential, which puts Al–Zr1 (4.98 Å) higher, though it can misrank them."]}, "run_times": {"this_property": ["The learned potential PET-OMat, relaxations of a supercell with an antisite pair (108 atoms, 2 defect positions): 54 s on 16 vCPUs (Intel Xeon).", "r²SCAN relaxation in a fixed cell, 3 runs (108 atoms, 18 k-points): from 2.1 min (4 steps) to 7.2 min (spin-polarised, 5 steps) on 16 vCPUs (AMD EPYC), summing to 12 min.", "r²SCAN single point (108 atoms, 18 k-points, spin-polarised): 5.4 min on 16 vCPUs (Intel Xeon).", "r²SCAN single point, 2 runs (12 atoms): 8 s (162 k-points) and 17 s (972 k-points) on 4 vCPUs (AMD EPYC).", "r²SCAN single point (108 atoms, 108 k-points, spin-polarised): 11 min on 32 vCPUs (AMD EPYC).", "Together these used 11 vCPU-hours.", "Its runs, timed or not, include those on the perfect crystal."]}}